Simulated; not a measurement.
{"formula": "Li2CeBr6", "space_group": "P-31m", "property": "Bader charges", "method": {"name": "r²SCAN+rVV10, with Bader's analysis of the density", "program": "our DFT code", "known_error": "In our tests on over 100 crystals, our DFT code's and VASP's mean charges of an element differed by 0.01 e in the median, and by about 0.3 e at most, in perchlorates, where our DFT code's match a calculation with all the electrons."}, "notes": ["A Bader charge is not an oxidation state: in a salt it's usually smaller, and in an alloy it also counts how the atoms share the space.", "Our own script averages the atoms' charges, and gives any maximum of the density on a bond between two like atoms of a non-metal or metalloid to those atoms.", "The remaining notes are on the crystal's structure and ground state.", "r²SCAN leaves the 4f electron of trivalent Ce at the Fermi level, which can make an insulator a metal. A partly filled 4f shell has several states in r²SCAN, and a calculation can end in one that is up to 0.1 eV per atom above the lowest.", "The gap of a halide in r²SCAN+rVV10 is typically 25 to 35% too narrow, by our tests."], "caution": "The crystal's structure or ground state is in some doubt; see the notes after the results.", "values": {"mean_charges_e": {"Li": 0.91, "Ce": 2.05, "Br": -0.64}, "mean_basin_volumes_Å3": {"Li": 3.9, "Ce": 18.5, "Br": 37.9}}, "structure": {"cell": {"a": 6.838, "c": 6.28}, "sites": [["Li", "2c", "1/3", "2/3", 0], ["Ce", "1a", 0, 0, 0], ["Br", "6k", 0.3385, 0, 0.2464]], "relaxed_in": "r²SCAN+rVV10", "starting_structure": "a calculated one, made by putting other elements into a structure from the Materials Project or the Crystallography Open Database and relaxing it with the learned potential PET-OMat"}, "ground_state": {"method": "r²SCAN+rVV10", "program": "our DFT code", "energy_above_hull_meV_per_atom": 0, "magnetic_order": "none"}, "notes_on_the_results": {"notes": ["The remaining notes are on the crystal's structure and ground state.", "Its Ce comes out tetravalent, with no moment, which is doubtful in a compound without N, O, F or Cl: in our tests Ce was trivalent in all 30 such compounds that had a gap and a measured structure, though most of their formulas ask for that. So the real crystal, if it exists, may have moments on Ce, and then a narrower gap or none, whatever the method's usual error."]}, "run_times": {"this_property": ["Our DFT code, r²SCAN+rVV10 single point with Bader charges (9 atoms, 150 k-points): 44 s on 4 vCPUs (Intel Xeon)."]}}